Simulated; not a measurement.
{"series": "Binding of L, with a charge of −1, to give La(III) with 1 × L, at a net charge of +2", "what_changes": "the ligand L", "about": "These values are gathered from the members' own records, and the series may have further members that aren't given here. A pair of members is compared in the methods that have both. The methods disagree on it if two put it in opposite orders, each by more than any stated margin, and it's otherwise too close to tell if one is within that margin. Signs are counted likewise. A percentage is null where the mean size is within the margin. Agreement between methods doesn't show that they're right.", "quantities": [{"quantity": "log₁₀ K of binding, with 12 outer waters", "methods_and_checks": ["Single points in def2-TZVPD and SMD water, with any CCSD(T) in a local approximation (DLPNO) and near its basis limit, on B3LYP-D4's structures and vibrations of the lowest forms that a learned potential proposed, at 25 °C. Any CCSD(T) has ωB97M-V's outer waters. All methods share their arrangements, which scatter by about 6 kJ/mol a solute, so small differences between members may be chance. Against 553 binding constants that were measured, or follow from measured constants, ωB97M-V's values with 12 outer waters were 2.5 powers of ten off on average (50% of their mean size), with a mean error of +1.8. The other methods' average misses were: PBE0-D3(BJ) 3.3, r²SCAN-D4 2.9, CCSD(T) 2.5 (on 131). Between like-charged cases that differ only in the ion or the ligand, the 2741 changes were off by 67% of their measured mean size, and 92% of the 1754 of a power of ten or more had the right sign. Within one oxidation state, the 2708 changes were off by 67% of their measured mean size, and 92% of the 1736 of a power of ten or more had the right sign. The check of ωB97M-V, whose marks were 2 powers of ten, 50% and 85%, was missed."], "members": [{"member": "acetate, as C₂H₃O₂⁻", "note": "[La(H₂O)₉]³⁺ + C₂H₃O₂⁻ ⇌ [La(C₂H₃O₂)(H₂O)₈]²⁺ + H₂O.", "ωB97M-V": 1.2, "PBE0-D3(BJ)": 2.6, "r²SCAN-D4": 1.8}, {"member": "acetylacetonate, as C₅H₇O₂⁻", "note": "[La(H₂O)₉]³⁺ + C₅H₇O₂⁻ ⇌ [La(C₅H₇O₂)(H₂O)₇]²⁺ + 2 H₂O.", "ωB97M-V": 7.8, "PBE0-D3(BJ)": 9.3, "r²SCAN-D4": 8.5}, {"member": "bromide, as Br⁻", "note": "[La(H₂O)₉]³⁺ + Br⁻ ⇌ [LaBr(H₂O)₇]²⁺ + 2 H₂O. Its record lists a doubt.", "ωB97M-V": -4.2, "PBE0-D3(BJ)": -2.2, "r²SCAN-D4": -4.0}, {"member": "chloride, as Cl⁻", "note": "[La(H₂O)₉]³⁺ + Cl⁻ ⇌ [LaCl(H₂O)₇]²⁺ + 2 H₂O. Its record lists a doubt.", "ωB97M-V": -3.0, "PBE0-D3(BJ)": -1.0, "r²SCAN-D4": -3.0}, {"member": "fluoride, as F⁻", "note": "[La(H₂O)₉]³⁺ + F⁻ ⇌ [LaF(H₂O)₈]²⁺ + H₂O.", "ωB97M-V": 2.8, "PBE0-D3(BJ)": 3.2, "r²SCAN-D4": 3.2}, {"member": "glycinate, as C₂H₄NO₂⁻", "note": "[La(H₂O)₉]³⁺ + C₂H₄NO₂⁻ ⇌ [La(C₂H₄NO₂)(H₂O)₈]²⁺ + H₂O.", "ωB97M-V": 2.5, "PBE0-D3(BJ)": 3.0, "r²SCAN-D4": 2.7}, {"member": "nitrate, as NO₃⁻", "note": "[La(H₂O)₉]³⁺ + NO₃⁻ ⇌ [La(NO₃)(H₂O)₇]²⁺ + 2 H₂O.", "ωB97M-V": 1.8, "PBE0-D3(BJ)": 5.4, "r²SCAN-D4": 3.1}, {"member": "peroxide, as HO₂⁻", "note": "[La(H₂O)₉]³⁺ + HO₂⁻ ⇌ [La(HO₂)(H₂O)₇]²⁺ + 2 H₂O.", "ωB97M-V": 3.8, "PBE0-D3(BJ)": 4.3, "r²SCAN-D4": 3.8}, {"member": "phosphate, as H₂PO₄⁻", "note": "[La(H₂O)₉]³⁺ + H₂PO₄⁻ ⇌ [La(H₂PO₄)(H₂O)₈]²⁺ + H₂O.", "ωB97M-V": 1.4, "PBE0-D3(BJ)": 2.4, "r²SCAN-D4": 1.2}, {"member": "silicate, as H₃SiO₄⁻", "note": "[La(H₂O)₉]³⁺ + H₃SiO₄⁻ ⇌ [La(H₃SiO₄)(H₂O)₇]²⁺ + 2 H₂O.", "ωB97M-V": 1.9, "PBE0-D3(BJ)": 3.9, "r²SCAN-D4": 1.5}], "agreement": {"margin": 0.5, "all methods": {"on_each_member's_sign": {"agree": 10, "disagree": 0}, "on_each_pair's_order": {"agree": 32, "disagree": 5, "too_close_to_tell": 8}}, "PBE0-D3(BJ) against ωB97M-V": {"on_each_member's_sign": {"agree": 10, "disagree": 0}, "on_each_pair's_order": {"agree": 33, "disagree": 5, "too_close_to_tell": 7}, "mean_difference": 1.49, "mean_absolute_difference_as_percent_of_the_mean_size": 49.0, "mean_absolute_difference_in_changes_between_members_as_percent_of_their_mean_size": 29.9}, "r²SCAN-D4 against ωB97M-V": {"on_each_member's_sign": {"agree": 10, "disagree": 0}, "on_each_pair's_order": {"agree": 37, "disagree": 0, "too_close_to_tell": 8}, "mean_difference": 0.28, "mean_absolute_difference_as_percent_of_the_mean_size": 13.2, "mean_absolute_difference_in_changes_between_members_as_percent_of_their_mean_size": 15.4}}}, {"quantity": "log₁₀ K of binding, with no outer waters", "methods_and_checks": ["Single points in def2-TZVPD and SMD water, with any CCSD(T) in a local approximation (DLPNO) and near its basis limit, on B3LYP-D4's structures and vibrations of the lowest forms that a learned potential proposed, at 25 °C. Each species' form was chosen by ωB97M-V, allowing for outer waters, and so needn't be its lowest without them, or in another method. Against 553 binding constants that were measured, or follow from measured constants, ωB97M-V's values with no outer waters were 9.3 powers of ten off on average (185% of their mean size), with a mean error of +9.3. The other methods' average misses were: PBE0-D3(BJ) 10.0, r²SCAN-D4 10.1, LC-ωPBE-D3(BJ) 10.4, CCSD(T) 9.1 (on 188). Between like-charged cases that differ only in the ion or the ligand, the 2741 changes were off by 121% of their measured mean size, and 93% of the 1754 of a power of ten or more had the right sign. Within one oxidation state, the 2708 changes were off by 120% of their measured mean size, and 93% of the 1736 of a power of ten or more had the right sign. The check of ωB97M-V, whose marks were 2 powers of ten, 50% and 85%, was missed."], "members": [{"member": "acetate, as C₂H₃O₂⁻", "note": "[La(H₂O)₉]³⁺ + C₂H₃O₂⁻ ⇌ [La(C₂H₃O₂)(H₂O)₈]²⁺ + H₂O.", "ωB97M-V": 5.6, "PBE0-D3(BJ)": 5.9, "r²SCAN-D4": 6.4, "LC-ωPBE-D3(BJ)": 5.1}, {"member": "acetylacetonate, as C₅H₇O₂⁻", "note": "[La(H₂O)₉]³⁺ + C₅H₇O₂⁻ ⇌ [La(C₅H₇O₂)(H₂O)₇]²⁺ + 2 H₂O.", "ωB97M-V": 11.9, "PBE0-D3(BJ)": 12.0, "r²SCAN-D4": 11.5, "LC-ωPBE-D3(BJ)": 12.2}, {"member": "bromide, as Br⁻", "note": "[La(H₂O)₉]³⁺ + Br⁻ ⇌ [LaBr(H₂O)₇]²⁺ + 2 H₂O. Its record lists a doubt.", "ωB97M-V": 0.7, "PBE0-D3(BJ)": 2.0, "r²SCAN-D4": 0.6, "LC-ωPBE-D3(BJ)": 2.1}, {"member": "chloride, as Cl⁻", "note": "[La(H₂O)₉]³⁺ + Cl⁻ ⇌ [LaCl(H₂O)₇]²⁺ + 2 H₂O. Its record lists a doubt.", "ωB97M-V": 4.0, "PBE0-D3(BJ)": 5.1, "r²SCAN-D4": 4.1, "LC-ωPBE-D3(BJ)": 5.1}, {"member": "fluoride, as F⁻", "note": "[La(H₂O)₉]³⁺ + F⁻ ⇌ [LaF(H₂O)₈]²⁺ + H₂O.", "ωB97M-V": 14.3, "PBE0-D3(BJ)": 14.6, "r²SCAN-D4": 15.9, "LC-ωPBE-D3(BJ)": 13.4}, {"member": "glycinate, as C₂H₄NO₂⁻", "note": "[La(H₂O)₉]³⁺ + C₂H₄NO₂⁻ ⇌ [La(C₂H₄NO₂)(H₂O)₈]²⁺ + H₂O.", "ωB97M-V": 5.2, "PBE0-D3(BJ)": 6.4, "r²SCAN-D4": 6.5, "LC-ωPBE-D3(BJ)": 5.3}, {"member": "nitrate, as NO₃⁻", "note": "[La(H₂O)₉]³⁺ + NO₃⁻ ⇌ [La(NO₃)(H₂O)₇]²⁺ + 2 H₂O.", "ωB97M-V": 0.7, "PBE0-D3(BJ)": 1.3, "r²SCAN-D4": 0.7, "LC-ωPBE-D3(BJ)": 0.9}, {"member": "peroxide, as HO₂⁻", "note": "[La(H₂O)₉]³⁺ + HO₂⁻ ⇌ [La(HO₂)(H₂O)₇]²⁺ + 2 H₂O.", "ωB97M-V": 10.6, "PBE0-D3(BJ)": 11.3, "r²SCAN-D4": 11.6, "LC-ωPBE-D3(BJ)": 10.7}, {"member": "phosphate, as H₂PO₄⁻", "note": "[La(H₂O)₉]³⁺ + H₂PO₄⁻ ⇌ [La(H₂PO₄)(H₂O)₈]²⁺ + H₂O.", "ωB97M-V": 4.1, "PBE0-D3(BJ)": 4.6, "r²SCAN-D4": 4.5, "LC-ωPBE-D3(BJ)": 4.1}, {"member": "silicate, as H₃SiO₄⁻", "note": "[La(H₂O)₉]³⁺ + H₃SiO₄⁻ ⇌ [La(H₃SiO₄)(H₂O)₇]²⁺ + 2 H₂O.", "ωB97M-V": 8.6, "PBE0-D3(BJ)": 10.2, "r²SCAN-D4": 9.0, "LC-ωPBE-D3(BJ)": 9.7}], "agreement": {"margin": 0.5, "all methods": {"on_each_member's_sign": {"agree": 10, "disagree": 0}, "on_each_pair's_order": {"agree": 39, "disagree": 0, "too_close_to_tell": 6}}, "PBE0-D3(BJ) against ωB97M-V": {"on_each_member's_sign": {"agree": 10, "disagree": 0}, "on_each_pair's_order": {"agree": 42, "disagree": 0, "too_close_to_tell": 3}, "mean_difference": 0.77, "mean_absolute_difference_as_percent_of_the_mean_size": 11.7, "mean_absolute_difference_in_changes_between_members_as_percent_of_their_mean_size": 10.9}, "r²SCAN-D4 against ωB97M-V": {"on_each_member's_sign": {"agree": 10, "disagree": 0}, "on_each_pair's_order": {"agree": 41, "disagree": 0, "too_close_to_tell": 4}, "mean_difference": 0.51, "mean_absolute_difference_as_percent_of_the_mean_size": 9.3, "mean_absolute_difference_in_changes_between_members_as_percent_of_their_mean_size": 14.1}, "LC-ωPBE-D3(BJ) against ωB97M-V": {"on_each_member's_sign": {"agree": 10, "disagree": 0}, "on_each_pair's_order": {"agree": 40, "disagree": 0, "too_close_to_tell": 5}, "mean_difference": 0.29, "mean_absolute_difference_as_percent_of_the_mean_size": 8.7, "mean_absolute_difference_in_changes_between_members_as_percent_of_their_mean_size": 15.4}}}, {"quantity": "the product's shortest bond from the centre to that ligand, in Å", "methods_and_checks": ["B3LYP-D4 in C-PCM water, with no outer waters. Each species' form was chosen by ωB97M-V, allowing for outer waters, and so needn't be its lowest without them, or in another method."], "members": [{"member": "acetate, as C₂H₃O₂⁻", "note": "In [La(C₂H₃O₂)(H₂O)₈]²⁺.", "B3LYP-D4": 2.588}, {"member": "acetylacetonate, as C₅H₇O₂⁻", "note": "In [La(C₅H₇O₂)(H₂O)₇]²⁺.", "B3LYP-D4": 2.485}, {"member": "bromide, as Br⁻", "note": "In [LaBr(H₂O)₇]²⁺.", "B3LYP-D4": 3.122}, {"member": "chloride, as Cl⁻", "note": "In [LaCl(H₂O)₇]²⁺.", "B3LYP-D4": 2.883}, {"member": "fluoride, as F⁻", "note": "In [LaF(H₂O)₈]²⁺.", "B3LYP-D4": 2.382}, {"member": "glycinate, as C₂H₄NO₂⁻", "note": "In [La(C₂H₄NO₂)(H₂O)₈]²⁺.", "B3LYP-D4": 2.643}, {"member": "nitrate, as NO₃⁻", "note": "In [La(NO₃)(H₂O)₇]²⁺.", "B3LYP-D4": 2.653}, {"member": "peroxide, as HO₂⁻", "note": "In [La(HO₂)(H₂O)₇]²⁺.", "B3LYP-D4": 2.424}, {"member": "phosphate, as H₂PO₄⁻", "note": "In [La(H₂PO₄)(H₂O)₈]²⁺.", "B3LYP-D4": 2.538}, {"member": "silicate, as H₃SiO₄⁻", "note": "In [La(H₃SiO₄)(H₂O)₇]²⁺.", "B3LYP-D4": 2.398}]}]}